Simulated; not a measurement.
{"formula": "La2Cu5Zn", "space_group": "Cmcm", "property": "Bader charges", "method": {"name": "r²SCAN, with Bader's analysis of the density", "program": "our DFT code", "known_error": "In our tests on over 100 crystals, our DFT code's and VASP's mean charges of an element differed by 0.01 e in the median, and by about 0.3 e at most, in perchlorates, where our DFT code's match a calculation with all the electrons."}, "notes": ["Sites are numbered by element in the order of the structure's list, and are given only where an element's atoms differ by 0.05 e or more.", "A Bader charge is not an oxidation state: in a salt it's usually smaller, and in an alloy it also counts how the atoms share the space.", "Our own script averages the atoms' charges, and gives any maximum of the density on a bond between two like atoms of a non-metal or metalloid to those atoms.", "Electrons between the atoms, as in an electride, count as an atom's unless the density has a maximum there."], "values": {"mean_charges_e": {"La": 1.42, "Cu": -0.45, "Zn": -0.61}, "charges_of_unlike_sites_e": {"La1": 1.45, "La2": 1.39, "Cu1": -0.36, "Cu2": -0.42, "Cu3": -0.52}, "mean_basin_volumes_Å3": {"La": 22.2, "Cu": 16.6, "Zn": 21.4}}, "structure": {"cell": {"a": 4.201, "b": 15.696, "c": 9.015}, "sites": [["La", "4a", 0, 0, 0], ["La", "4c", 0, 0.2114, 0.25], ["Cu", "4c", 0, 0.4013, 0.25], ["Cu", "8f", 0, 0.1747, 0.6153], ["Cu", "8f", 0, 0.3444, 0.5174], ["Zn", "4c", 0, 0.5614, 0.25]], "relaxed_in": "r²SCAN", "starting_structure": "a calculated one from the Alexandria database"}, "ground_state": {"method": "r²SCAN", "program": "our DFT code", "energy_above_hull_meV_per_atom": 48, "magnetic_order": "none"}, "run_times": {"this_property": ["Our DFT code, r²SCAN single point with Bader charges (16 atoms, 288 k-points): 19 s on 16 vCPUs (AMD EPYC)."]}}